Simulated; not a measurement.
{"formula": "Sr4CoTiO8", "space_group": "Cmmm", "property": "lattice thermal conductivity", "of": {"temperature_K": 300}, "method": {"name": "harmonic phonons by finite displacements in r²SCAN+U", "program": "Our DFT code for the forces and phonopy 4.13 for the interpolation, with our own scripts for the force constants and sums", "known_error": "In our tests of r²SCAN, 11 of 136 crystals with a measured structure had an imaginary mode, and in 7 crystals whose lowest mode was at 20i to 73i cm⁻¹, VASP's lay within 9 cm⁻¹ of it."}, "notes": ["Its magnetic state has less symmetry than its space group, as has any distortion that comes with it, which can split modes, and where it makes two kinds of one named point, the softer is listed.", "Wavevectors q are in the reciprocal axes of the conventional cell.", "The remaining notes are on the crystal's structure and ground state.", "In our tests on oxides, the gap in r²SCAN with a U missed measured ones by 0.5 eV on average, and was about as often too wide as too narrow.", "r²SCAN+U can choose the wrong magnetic order, or give one to a crystal that really has none."], "caution": "Some of these results are doubtful; see the notes after them.", "values": {"conductivity_W_per_m_K": null}, "structure": {"cell": {"a": 5.403, "b": 12.521, "c": 5.396}, "sites": [["Sr", "4i", 0, 0.3554, 0], ["Sr", "4j", 0, 0.1436, 0.5], ["Co", "2a", 0, 0, 0], ["Ti", "2c", 0.5, 0, 0.5], ["O", "4i", 0, 0.1541, 0], ["O", "4j", 0, 0.3417, 0.5], ["O", "8o", 0.2459, 0, 0.2449]], "relaxed_in": "r²SCAN+U (U = 2.3 eV on Co and 1.4 eV on Ti)", "starting_structure": "a guess, made by putting other elements into another crystal's structure, and relaxing or resizing it with learned potentials"}, "ground_state": {"method": "r²SCAN+U", "program": "our DFT code", "energy_above_hull_meV_per_atom": 0, "magnetic_order": "antiferromagnetic"}, "notes_on_the_results": {"notes": ["Those differ slightly, which adds to the error of any difference between the runs, and can by itself fail a check.", "No conductivity was calculated, since the Boltzmann equation needs every phonon to be real.", "There are imaginary modes at 6 of the 6 wavevectors that were calculated. The lowest calculated mode is 1690i cm⁻¹ at q = (0, 0, 1/2). It has 85% of its kinetic energy on O and 14% on Ti. O moves furthest. So the crystal, as calculated, would distort at 0 K. But the noise in the force constants is put at 6.48 eV/Å², far above the usual. With a Hubbard U that can mean that the slightest shifts rearrange the electrons, so that the forces aren't proportional to them. The size of that frequency then means little.", "With a Hubbard U, so large an imaginary mode, beside unusually noisy force constants, probably means that the electrons' calculated state is itself unstable, or nearly so, to an order of charges or orbitals that its cell or symmetry leaves out. It then doesn't show that the real crystal distorts. So none of its frequencies counts as a value.", "Its d or f orbitals are ordered, and how its modes split depends on which of their states the search found."]}, "run_times": {"this_property": ["Our DFT code, r²SCAN+U single point, 119 runs (spin-polarised): from 46 s (28 atoms, 64 k-points) to 12 min (56 atoms, 32 k-points) on 16 vCPUs, summing to 6.5 h.", "Our DFT code, r²SCAN+U single point (56 atoms, 32 k-points, spin-polarised): 21 min on 16 vCPUs (AMD EPYC).", "Our DFT code, PBEsol+U single point, 2 runs (28 atoms, 36 k-points, spin-polarised): 33 to 34 s each on 4 vCPUs (AMD EPYC).", "Our DFT code, PBEsol+U search for the lowest filling of the orbitals (28 atoms, 12 k-points, spin-polarised, light settings): 3.7 min on 4 vCPUs (AMD EPYC).", "Our DFT code, PBEsol+U relaxation, 2 runs (28 atoms, spin-polarised): 22 s (36 k-points, 6 steps) and 28 s (120 k-points, 2 steps) on 16 vCPUs (AMD EPYC).", "Our DFT code, PBEsol+U single point with band energies, 2 runs (28 atoms, 120 k-points, spin-polarised): 25 s (bands at 10 k-points) and 33 s (bands at 62 k-points) on 16 vCPUs (AMD EPYC).", "Our DFT code, PBEsol+U DFPT permittivity and Born charges with their ground state (28 atoms, 72 k-points, further k-points of its own for the field's response, spin-polarised): 12 min on 16 vCPUs (AMD EPYC).", "phonopy, phonon spectrum and thermal properties from given force constants (14 atoms): 6 s on 4 vCPUs (AMD EPYC).", "phonopy, phonon density of states from given force constants (14 atoms): 3 s on 4 vCPUs (AMD EPYC).", "Together these used 114 vCPU-hours."]}}